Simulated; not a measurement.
{"property": "capture of carriers at a defect's level", "host": "β-Ga₂O₃", "formula": "Ga2O3", "space_group": "C2/m", "defect": "C on a site of O next to F on a site of O", "symbol": "C_O–F_O", "level": "(+2/+1)", "lies_on": "site 1 of O's 3 kinds (3 Ga at a mean 1.91 Å in the crystal) and site 1 of O's 3 kinds (3 Ga at a mean 1.91 Å in the crystal)", "method": "Every value is calculated by DFT, and not measured, in our plane-wave PAW DFT code. Each is under its method's name: the screened hybrid HSE06; DD-r²SCAN, which is r²SCAN with a share of 1/ε∞ = 0.265 of unscreened exact exchange; the middle-range hybrid HISS; or plain r²SCAN, whose gap is too narrow. The cell has 170 sites, on r²SCAN's lattice, with one mean-value k-point and smooth cutoffs centred on 510 eV (HSE06 and HISS) and 570 eV (DD-r²SCAN and r²SCAN). Each charge's start came from a search of many sites, shapes and spins in r²SCAN and HSE06, on an earlier build. HSE06 relaxed those starts. To find two states that a downhill path joins, one charge's structure is then given the other charge and relaxed. Each method relaxed both states at those spins, and followed each along the line through the minima, with closed shells kept unpolarised. Lower electronic states were searched for at both minima's structures, and not at the other points. The points take a looser SCF tolerance than the default, which moved a test's energy by under 0.2 meV. Where the carrier leaves its orbital on the defect, the difference of the two curves is extended as a straight line. Levels have Kumagai and Oba's correction (Phys. Rev. B 89, 195205), and count from that method's own band edges. The ions beyond the cell are added, as a second vibration that a point charge displaces, to the relaxation energies, Huang–Rhys factors, light, barriers and cross-sections. Cross-sections follow Alkauskas, Yan and Van de Walle (Phys. Rev. B 90, 075202), on each method's anharmonic curves. All take HSE06's electron–phonon coupling with the bands within 26 meV of the edge, uncorrected for the cell's charge, and a point charge's Sommerfeld factor at HSE06's harmonic mean mass. That analysis is by our own code. There is no spin–orbit coupling, dispersion term, vibrational entropy or narrowing of the gap by vibrations.", "lab_check": {"result": "This kind missed most of the marks that were set before it was compared with measurements. Only its levels passed. The figures are HSE06's, mostly for Si, Ge and GaN, and no gate oxide or silicon nitride was checked.", "levels": "Passed in HSE06 and DD-r²SCAN, and missed in the other two. 55 of 57 were found, and missed by 0.13 eV on average (10% of the gap), and by up to 0.67. DD-r²SCAN's missed by 0.13, HISS's by 0.18 and r²SCAN's by 0.28. Differences within a host missed by 0.14 eV, which is 90% of their mean size, though those over 0.2 eV had the right sign in 93% of pairs. The only three in oxides (Ga₂O₃ and ZnO) were all about 0.4 eV too shallow (34 to 71% of their depth). HSE06's gaps of GaN and AlN are 8% too narrow, and the other hybrids' 5 to 16% too wide. Oxides' gaps may be further off.", "relaxation_energies": "Missed. 20 were too large by 0.17 eV on average (53% of the measured mean), as an offset and not a factor, and the other hybrids' were larger still. In GaN about 0.07 eV of that comes from how the measured ones are defined. Changes within a host were good to 28%, and those over 0.1 eV had the right sign in 96% of pairs. Ten phonon energies were 37% too low, largely as they leave out the ions beyond the cell.", "light": "Missed. All 16 energies were too low, by 0.45 eV on average (17%; DD-r²SCAN's missed by 12% and HISS's by 11%) and by up to 1.3 in ZnO, though changes over 0.2 eV within a host all had the right sign. Ten widths in GaN were within 11% on average, but their order was unreliable.", "cross_sections": "Missed badly. 30 of 44 got a value. The 16 that release under three times their relaxation energy were off by a median factor of 10, and by up to 10⁵. The other 14 were off by a median factor of about 6,000, and by up to 10¹⁰ or more, nearly all too low, as were all 7 at attractive centres.", "barriers": "Missed. The cross-sections' own had a value for only 11, which missed by 0.02 eV on average, or as much as their size. Of the 16 classical barriers on the curves, 8 were under 0.1 eV, and the rest were 0.12 to 2.3 eV. So a high barrier or a small cross-section here doesn't show that the real capture is slow."}, "known_error": "A random sample, of 69 levels of 25 defects, was repeated in HSE06 in a cell about twice as large, at one k-point. In gaps over 2 eV the levels moved by 0.3% of the gap on average, the relaxation energies by 1.5% of their mean and the barriers by 5% of theirs. In narrower gaps those were 1.3%, 7% and 27%, the last mostly in a few cases. Cross-sections typically moved under twofold, but at worst by over 10⁵ (in Ge). By the later, fuller set of those repeats, about one in nine distances between the minima, and one in seven Huang–Rhys factors, moved by 10% or more. Searching 26 crossings in all coordinates changed their barriers by about 20% of their mean, and lowered 5 by over 0.1 eV. In a small cell, VASP's HSE06 repeated 172 sums of the two relaxation energies to 0.3% of their mean in the wider gaps, and to 0.5% in the narrower. In one more it ended in another electronic state, and was 55% higher. A barrier that rests on an extended curve is rough. Searching 61 defects again, with three times the random moves, found a lower state at 7 of their 183 stable charges (4%).", "definitions": "Q is the mass-weighted distance along the straight line from the higher charge's minimum (x = 0) to the lower's (x = 1). A charge's relaxation energy is its energy at the other's structure above its own minimum. Its phonon energy is from the cell's curvature along Q about that minimum, and its Huang–Rhys factor counts the phonons in its relaxation. A barrier on the curves is the least classical energy at which the two states meet, with the carrier at its band's edge. Tunnelling or a crossing off the line can make a real activation energy far lower, and a repulsive centre's field adds to it. Marcus's is (released − λ)²/4λ, for the mean relaxation energy λ, where the two are within twofold. A capture is inverted if it releases more than the final charge's relaxation energy. Light's energies are vertical ones, between the level and that band's edge. They're given where they lie in the gap and both charges keep the carrier on the defect, and don't show that it glows. A width is at half height, for a Gaussian. It takes one vibration along the line for all those in the cell, and so is narrower than they would give wherever soft and stiff ones both take part. A cross-section is for direct capture by many phonons alone, into one final structure, and is the coefficient over √(3kT/m), with the density-of-states mass. It leaves out capture through excited or hydrogen-like states, other vibrations, Auger capture and light, so a real one can be far larger. The carrier is taken to be in its band, though many oxides trap holes by themselves. A host's atom between the sites, with an empty site beside it, has sometimes just swung aside by about 1 Å, with its bonds whole. A small v is a vacancy.", "notes_with_values_in_HSE06_unless_they_name_another_method": ["In this host HSE06 traps a hole with no defect, about 0.24 eV from its band's edge. So a defect binds one only by as much as its level is deeper than that.", "Some of these results are doubtful; see the notes after them."], "band_gap_eV": {"HSE06": 4.21, "DD-r²SCAN": 5.54, "HISS": 5.39, "r²SCAN": 3.02}, "level_above_valence_band_eV": {"HSE06": 2.98, "DD-r²SCAN": 3.85, "HISS": 3.74, "r²SCAN": 2.13}, "distance_between_the_minima_u½Å": {"HSE06": 5.28, "DD-r²SCAN": 5.53, "HISS": 5.84, "r²SCAN": 5.05}, "longest_move_of_an_atom_Å": {"HSE06": 0.51, "DD-r²SCAN": 0.53, "HISS": 0.57, "r²SCAN": 0.48}, "part_of_each_relaxation_energy_from_ions_beyond_the_cell_eV": 0.3, "states": [{"charge": 2, "net_spin_μB": 1, "structure_in_HSE06": "One C lies 0.88 Å from a 3-fold site of O, with 1 O at 1.39 Å and 2 Ga at 1.93 to 2.00 Å. One F lies 0.32 Å from a 3-fold site of O, with 3 Ga at 1.90 to 2.40 Å. Those two atoms are 2.72 Å apart. Of the host's other atoms, these have drawn apart: Ga–O from 1.94 to 3.08 Å.", "relaxation_energy_eV": {"HSE06": 1.64, "DD-r²SCAN": 1.81, "HISS": 1.88, "r²SCAN": 1.54}, "phonon_energy_meV": {"HSE06": 23, "DD-r²SCAN": 24, "HISS": 24, "r²SCAN": 23}, "Huang_Rhys_factor": {"HSE06": 62.0, "DD-r²SCAN": 66.0, "HISS": 69.0, "r²SCAN": 58.0}}, {"charge": 1, "net_spin_μB": 0, "structure_in_HSE06": "One O lies between the sites, with 1 C at 1.53 Å and 2 Ga at 1.87 to 2.14 Å. One C lies 0.52 Å from a 3-fold site of O, with 1 O at 1.53 Å and 3 Ga at 1.91 to 2.10 Å. One F lies on a 3-fold site of O, with 3 Ga at 1.90 to 2.36 Å. A 3-fold site of O is empty, 1.16 Å from the O, 2.59 Å from the C and 3.12 Å from the F.", "relaxation_energy_eV": {"HSE06": 1.64, "DD-r²SCAN": 1.75, "HISS": 1.86, "r²SCAN": 1.46}, "phonon_energy_meV": {"HSE06": 31, "DD-r²SCAN": 31, "HISS": 32, "r²SCAN": 30}, "Huang_Rhys_factor": {"HSE06": 47.0, "DD-r²SCAN": 50.0, "HISS": 53.0, "r²SCAN": 42.0}}], "electron_capture": {"reaction": "C_O–F_O(+2) + e⁻ → C_O–F_O(+1)", "centre": "attractive", "energy_released_eV": {"HSE06": 1.23, "DD-r²SCAN": 1.7, "HISS": 1.65, "r²SCAN": 0.89}, "barrier_on_the_curves_eV": {"HSE06": 0.04, "DD-r²SCAN": 0.0, "HISS": 0.01, "r²SCAN": 0.09}, "Marcus's_barrier_eV": {"HSE06": 0.03, "DD-r²SCAN": 0.0, "HISS": 0.01, "r²SCAN": 0.06}, "absorbed_light_that_frees_the_carrier_eV": {"HSE06": 2.87, "DD-r²SCAN": 3.5, "HISS": 3.53, "r²SCAN": 2.43}, "direct_multiphonon_cross_section_at_300_K_cm²": {"HSE06": 1.9e-14, "DD-r²SCAN": 9.7e-14, "HISS": 7.4e-14, "r²SCAN": 2.6e-15}, "its_range_among_the_hybrids_in_decades": 0.7, "in_HSE06": {"coupling_eV_per_u½Å": 0.013, "coupling_taken_at": "C_O–F_O(+1)", "Sommerfeld_factor_at_300_K": 15.0, "coefficient_at_300_K_cm³_per_s": 4.3e-07, "cross_section_cm²": {"150 K": 2.6e-14, "450 K": 1.5e-14}, "its_activation_energy_near_300_K_eV": -0.01}}, "hole_capture": {"reaction": "C_O–F_O(+1) + h⁺ → C_O–F_O(+2)", "centre": "repulsive", "energy_released_eV": {"HSE06": 2.98, "DD-r²SCAN": 3.85, "HISS": 3.74, "r²SCAN": 2.13}, "Marcus's_barrier_eV": {"HSE06": 0.27, "DD-r²SCAN": 0.6, "HISS": 0.47, "r²SCAN": 0.07}, "emitted_light_eV": {"HSE06": 1.34, "DD-r²SCAN": 2.04, "HISS": 1.86, "r²SCAN": 0.59}, "its_width_at_0_K_eV": {"HSE06": 0.49, "DD-r²SCAN": 0.5, "HISS": 0.5}, "doubts_on_the_cross_section": "A point charge overstates the repulsion of so heavy or weakly screened a carrier.", "direct_multiphonon_cross_section_at_300_K_cm²": {"HSE06": "under 1e-24", "DD-r²SCAN": "under 1e-24", "HISS": "under 1e-24", "r²SCAN": 2.2e-21}, "in_HSE06": {"coupling_eV_per_u½Å": 0.0046, "coupling_taken_at": "C_O–F_O(+2)", "Sommerfeld_factor_at_300_K": 1.4e-05}}, "agreement_between_methods": {"the_level_lies": {"in the gap's upper half": "HSE06, DD-r²SCAN, HISS and r²SCAN"}, "the_lower_barrier_on_the_curves_is": {"the electron's": "HSE06, DD-r²SCAN and HISS", "neither, within 0.05 eV or both too high": "r²SCAN"}, "the_electron's_capture_is": {"not inverted": "HSE06, DD-r²SCAN, HISS and r²SCAN"}, "the_hole's_capture_is": {"inverted": "HSE06, DD-r²SCAN, HISS and r²SCAN"}, "range_of_λ_among_the_hybrids_as_percent_of_its_mean": 13}, "atoms_in_HSE06": {"orbital_that_takes_the_carrier": "By Löwdin's projections at x = 0.4 and one k-point, which can make like atoms differ, it has 49% on C1 (mostly p), 12% on O1 (mostly p) and 11% on Ga5 (mostly p), and 2% on the half of the atoms that is furthest from the defect.", "bonds_and_near_distances_that_change_most_Å_from_+2_to_+1": ["Ga5–C1 2.945 → 2.104", "O4–Ga5 1.936 → 2.357", "Ga5–O2 2.036 → 2.243", "O1–Ga6 2.280 → 2.138", "O1–C1 1.393 → 1.526", "O3–Ga5 1.914 → 2.022"], "columns": "atom | place at x = 0, in Å from the defect's middle | move to x = 1, in Å | moments at x = 0 and 1, in μB | Bader charges likewise", "nearest_atoms": ["C1 | 0.25 1.33 -0.07 | -0.14 0.32 0.16 | 0.54 0.00 | -0.32 -0.77", "F1 | -0.25 -1.33 0.07 | 0.01 0.05 0.01 | 0.02 0.00 | -0.81 -0.81", "O1 | 1.54 0.96 -0.43 | -0.04 0.24 0.08 | 0.16 0.00 | -1.25 -1.21", "Ga1 | -0.84 -1.09 -1.72 | 0.00 -0.01 0.01 | 0.01 0.00 | 2.01 2.01", "Ga2 | -0.75 1.93 -1.62 | -0.06 -0.02 0.04 | 0.05 0.00 | 1.78 1.76", "Ga3 | -0.61 0.52 1.54 | -0.04 0.01 -0.01 | 0.04 0.00 | 1.86 1.84", "Ga4 | -0.66 -2.71 1.51 | -0.01 0.01 0.01 | 0.00 0.00 | 2.07 2.07", "Ga5 | -0.64 3.62 1.57 | 0.23 -0.24 -0.38 | 0.05 0.00 | 1.99 1.82", "O2 | -0.80 2.01 2.81 | 0.02 -0.06 0.07 | 0.01 0.00 | -1.34 -1.35", "Ga6 | 2.43 2.09 -2.20 | -0.07 0.02 0.12 | 0.00 0.00 | 2.04 2.04", "O3 | -2.47 3.44 1.03 | 0.05 -0.03 -0.02 | 0.01 0.00 | -1.33 -1.33", "O4 | -0.79 5.04 2.87 | 0.04 0.00 -0.05 | 0.00 0.00 | -1.35 -1.34"]}, "curves_in_HSE06": {"columns": "x | Q in u½Å | the cell's energy in eV above its own minimum, of C_O–F_O(+2) | of C_O–F_O(+1). Brackets mark a point that the curve leaves out, as one charge's electrons are changing their state there or before it, and a dash one that wasn't obtained.", "points": ["-0.95 | -4.99 | 2.652 | –", "-0.74 | -3.91 | 1.446 | (3.388)", "-0.52 | -2.77 | 0.643 | (2.561)", "-0.30 | -1.59 | 0.187 | (1.968)", "0.00 | 0.00 | 0.000 | 1.344", "0.20 | 1.06 | 0.064 | 0.964", "0.40 | 2.11 | 0.238 | 0.621", "0.60 | 3.17 | 0.502 | 0.325", "0.80 | 4.22 | 0.860 | 0.098", "1.00 | 5.28 | 1.344 | 0.000", "1.25 | 6.61 | 2.288 | 0.257", "1.37 | 7.23 | 2.963 | 0.643", "1.51 | 7.96 | 4.084 | 1.462", "1.63 | 8.61 | 5.524 | 2.674"]}, "host_crystal": {"primitive_cell_Å": ["0.0000 3.0398 0.0000", "-1.3888 0.0000 5.6410", "6.1283 -1.5199 0.0022"], "supercell_matrix": [[-2, -2, -1], [-4, 1, 0], [1, -1, -2]], "nearest_image_Å": 12.6, "means_over_directions_in_r²SCAN": {"optical_permittivity": 3.78, "static_permittivity": 11.0, "mean_longitudinal_optical_phonon_meV": 80}, "masses_of_one_band_and_valley_in_HSE06": {"electron": {"density_of_states": 0.27, "harmonic_mean": 0.27}, "hole": {"density_of_states": 3.7, "harmonic_mean": 3.6}}}, "notes_on_the_results": {"notes_with_values_in_HSE06_unless_they_name_another_method": ["C_O–F_O(+2) is never the lowest charge (a negative U), by at least 0.40 eV: +3 and +1 are equal at 2.07 eV from the valence band's edge, though their lowest states and its own aren't all on one kind of site.", "This C_O–F_O(+1) lies 1.30 eV above the lowest that was found at that charge, which lies on site 1 of O's 3 kinds (3 Ga at a mean 1.91 Å in the crystal) and site 3 of O's 3 kinds (3 Ga at a mean 1.87 Å in the crystal). The level between the two charges' lowest states, which needs a change of site, is at 1.68 eV from the valence band's edge.", "At the other charge's structure C_O–F_O(+1) has a lower electronic state than the one whose values are given: by 0.12 eV in r²SCAN (net spin 0 μB).", "In the search for starts this pair at +2 lay above its separated parts at every Fermi level, so there it isn't bound, and would last only while they can't move."]}, "run_times": ["HSE06 relaxation and search for lower electronic states in our DFT code, 4 runs (170 atoms): 23 to 34 s each on one H100.", "HSE06 in our DFT code: both charges' relaxations, the points of both curves, and the searches for lower electronic states (170 atoms): 270 s on one H100.", "HSE06 relaxation of the perfect supercell, and band edges in the primitive cell, in our DFT code (170 atoms): 19 s on one H200.", "HSE06 electron–phonon couplings with the band edges in our DFT code (170 atoms): 154 s on one H100.", "DD-r²SCAN in our DFT code: both charges' relaxations, the points of both curves, and the searches for lower electronic states (170 atoms): 330 s on one H100.", "DD-r²SCAN relaxation of the perfect supercell, and band edges in the primitive cell, in our DFT code (170 atoms): 23 s on one H200.", "HISS in our DFT code: both charges' relaxations, the points of both curves, and the searches for lower electronic states (170 atoms): 284 s on one H100.", "HISS relaxation of the perfect supercell, and band edges in the primitive cell, in our DFT code (170 atoms): 51 s on one H200.", "r²SCAN in our DFT code: both charges' relaxations, the points of both curves, and the searches for lower electronic states (170 atoms): 909 s on 32 vCPUs (Intel Xeon 6975P-C).", "r²SCAN relaxation of the perfect supercell, and band edges in the primitive cell, in our DFT code (170 atoms): 30 s on 32 vCPUs (AMD EPYC)."]}